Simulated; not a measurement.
{"material": "amorphous SiO₂/largely crystalline HfO₂ with an oxide layer of 75% Ge and 25% Pr", "family": "dipole layers between amorphous silica and largely crystalline hafnia", "design": {"dopant": "Ge", "codopant": "Pr", "share": 25}, "added_cations_1e14_per_cm2": {"Ge": 5.44, "Pr": 1.81}, "method": "Learned potentials made this structure. NEP89 quenched the two films, and PET-MAD relaxed them, and then, with every mass set to 25 u, melted the middle of the stack at 5000 K, held it at 3200 K for 4.5 ps, cooled it to 1400 K in 9 ps and then to 100 K, and relaxed it. r²SCAN in our DFT code at 500 eV (PAW, Γ point, dipole correction) then relaxed it for up to 12 steps, towards 0.12 eV/Å. Atoms tagged 0 stayed where the potentials put them, and those tagged 2 moved as one body. The undoped stacks' and crystalline oxides' values were calculated beforehand in our DFT code, with the same PAW files. A threshold shift is the vacuum step of a blank, which is the same stack with a layer of HfO₂, less this stack's. The learned potential is poor for open 4f shells, so it melted La in place of Pr, and only the DFT relaxation tells the two apart. There Pr is trivalent, with its 4f electrons held in the core, so their levels are left out of the gap.", "check_against_measurements": "This method missed its check: for six elements, differences between mean shifts were 0.32 V off, where 0.25 was allowed and predicting no change gives 0.44. That supports a large change's direction, and not its size. The other quantities are unchecked. No measured shift was compared for Ge. No measured shift was compared for Pr.", "limits": "There is no silicon channel, gate metal or fixed charge, and the layer was put at the interface by hand. The potentials have no explicit long-range electrostatics. PET-MAD's energies favour large dipoles more than r²SCAN's do, so it probably exaggerates differences between layers. The slab's free faces can set its gap. The melt's height is fixed by an assumed volume for each oxide, which the added thickness mostly repeats.", "note": "This is one small glass. Its step scatters from glass to glass by 0.6 to 1.2 V, depending on the layer, so only the mean of many is a prediction. A state's shares are as our DFT code divides it among the atoms, and another division would give other shares.", "caution": "Some of these results are doubtful; see the notes after them.", "zero_of_the_shifts": "The blank only adds HfO₂ to HfO₂, which should shift nothing, yet its vacuum step lies 0.26 ± 0.05 V from that of the stack with no layer, for an unknown cause. So the zero of these shifts is unsure by about that much, and those from the blank were mostly more negative than the measured ones. This layer's mean shift is negative from the blank and positive from the stack with no layer, so the calculation doesn't show which way it moves a threshold.", "threshold_shift_of_all_cells_V": {"mean": -0.194, "standard_error": 0.071, "cells": 126, "mean_from_the_stack_with_no_layer": 0.079}, "r2SCAN": {"vacuum_step_hafnia_less_silica_eV": -1.685, "slab_gap_eV": 4.271, "highest_filled_state_shares": {"O": 0.94, "Si": 0.0, "Hf": 0.05, "Ge": 0.0, "Pr": 0.0}, "lowest_empty_state_shares": {"O": 0.43, "Si": 0.0, "Hf": 0.53, "Ge": 0.03, "Pr": 0.0}, "threshold_shift_V": -0.011, "largest_force_left_eV_per_angstrom": 0.088, "dopants": {"Ge": {"effective_coordination_number": 4.28, "oxygen_bond_angstrom": 1.776, "share_of_its_oxygens_on_Si": 0.41, "share_of_its_oxygens_on_Hf": 0.41}, "Pr": {"effective_coordination_number": 5.79, "oxygen_bond_angstrom": 2.455, "share_of_its_oxygens_on_Si": 0.21, "share_of_its_oxygens_on_Hf": 0.86}}, "Si_O_Si_bridges": 42, "oxygens_on_one_Si": 13, "O_O_bonds": 0}, "structure_from_the_learned_potentials": {"cell_angstrom": [10.5, 10.5, 29.0], "elements": "O O O O O Si Si O O O O O O O Si O O Si O O O Si Si Si Si O O Si O O O Si O Si O O O O O O O Si O O O Si O Si O O Si Si O O Si O Si O O Si Si O O O Si O Si O O Si O Si O O O O Hf Hf O Hf Hf O O O O O O O O Hf O O Hf Hf O Hf O Hf Hf O O O Hf O Hf Hf O Hf O Hf O O O O Hf O Hf Hf O Hf O Hf O Hf O O O O O O O O O O O O O O O Hf Hf Hf O O O Ge Ge Pr O O O O O O Ge O O Ge O O O O O O Ge Ge Pr", "tags": "00010000110000011110000101110100111110010010011010111110110100111001111021121221221111122221212221111121122211212212122211121112221211222121211211111111111111111111111", "positions_angstrom": [[8.595, 2.858, 5.094], [7.49, 2.323, 7.404], [4.572, 2.184, 7.688], [5.307, 5.856, 10.832], [8.938, 7.068, 8.345], [7.246, 3.088, 5.995], [4.482, 1.883, 6.099], [7.182, 4.684, 6.277], [7.879, 2.121, 11.729], [3.681, 0.58, 9.628], [0.291, 10.341, 7.758], [3.583, 8.041, 5.642], [9.866, 8.601, 6.052], [5.073, 6.066, 6.206], [10.054, 2.414, 5.696], [10.407, 4.521, 11.497], [5.334, 2.747, 12.556], [4.613, 1.894, 9.324], [3.683, 4.507, 12.414], [5.875, 2.416, 5.415], [7.478, 7.368, 6.244], [3.532, 6.531, 6.246], [8.811, 2.454, 8.326], [5.43, 7.502, 10.935], [6.568, 6.095, 6.78], [9.055, 3.699, 9.295], [2.793, 2.114, 13.087], [3.935, 3.238, 13.457], [2.935, 6.519, 7.767], [2.952, 5.438, 10.117], [10.207, 0.818, 5.358], [3.209, 9.513, 6.23], [3.081, 4.286, 14.729], [0.785, 9.497, 11.073], [2.075, 9.015, 10.242], [1.533, 0.053, 14.108], [8.955, 1.128, 9.219], [2.65, 5.409, 5.432], [6.499, 6.269, 8.402], [5.961, 1.534, 10.181], [4.184, 0.282, 5.854], [2.167, 3.931, 5.973], [0.684, 5.445, 9.142], [8.343, 9.506, 7.871], [10.048, 2.59, 7.306], [7.721, 6.75, 9.415], [10.217, 0.976, 18.168], [9.527, 10.202, 8.768], [8.623, 5.829, 10.374], [0.786, 3.398, 5.27], [4.152, 4.704, 10.892], [1.45, 1.23, 13.009], [9.997, 9.436, 10.089], [4.533, 8.443, 9.949], [9.912, 4.897, 9.973], [2.064, 4.099, 7.608], [3.391, 9.476, 9.423], [2.144, 7.631, 14.389], [1.741, 9.798, 5.634], [5.857, 1.945, 15.813], [8.673, 8.107, 7.076], [3.147, 9.31, 7.832], [0.392, 8.505, 12.294], [9.78, 8.446, 14.791], [9.527, 8.337, 13.184], [3.262, 2.797, 5.568], [2.335, 5.307, 8.678], [6.968, 7.772, 10.429], [6.172, 0.297, 12.631], [6.284, 1.684, 11.782], [1.143, 0.499, 11.586], [0.245, 10.005, 6.168], [3.956, 2.73, 23.839], [0.317, 5.033, 14.223], [8.576, 3.946, 13.635], [1.514, 2.729, 23.9], [9.0, 0.825, 19.778], [2.664, 4.479, 23.474], [9.164, 7.978, 21.886], [8.912, 7.951, 19.789], [0.075, 6.228, 22.376], [9.205, 9.734, 23.836], [5.006, 9.469, 20.143], [2.732, 5.902, 19.778], [5.058, 7.879, 12.466], [7.261, 1.45, 18.975], [2.636, 5.555, 16.997], [9.204, 2.733, 23.838], [6.763, 2.731, 23.893], [2.663, 0.978, 23.473], [6.444, 0.981, 22.075], [5.28, 4.745, 17.522], [7.91, 4.48, 23.467], [1.246, 6.345, 18.419], [1.514, 9.727, 23.899], [0.077, 2.73, 22.37], [9.166, 0.987, 21.882], [1.288, 2.476, 18.681], [3.497, 3.663, 16.691], [7.851, 9.61, 19.691], [7.988, 6.241, 19.576], [1.724, 2.766, 16.766], [2.663, 7.977, 23.476], [2.156, 8.188, 18.997], [1.853, 5.869, 15.123], [5.325, 6.231, 22.366], [6.44, 4.481, 22.076], [7.91, 7.98, 23.468], [5.109, 6.087, 20.264], [6.372, 3.137, 18.371], [3.916, 0.981, 21.888], [0.292, 4.481, 18.443], [6.764, 6.231, 23.891], [3.957, 9.733, 23.845], [3.979, 7.777, 19.761], [3.915, 7.985, 21.889], [1.103, 9.829, 18.388], [7.913, 0.981, 23.465], [1.192, 0.98, 22.084], [0.079, 9.728, 22.369], [10.488, 6.358, 20.207], [9.279, 4.692, 19.795], [2.234, 0.778, 18.984], [5.326, 2.73, 22.367], [8.2, 3.901, 18.342], [10.209, 2.675, 20.222], [5.306, 3.321, 20.094], [1.19, 4.481, 22.088], [1.516, 6.228, 23.906], [3.959, 6.231, 23.842], [10.38, 9.722, 20.206], [6.764, 9.731, 23.894], [5.133, 6.74, 15.217], [0.282, 6.24, 16.489], [9.161, 4.486, 21.883], [3.912, 4.485, 21.886], [9.205, 6.23, 23.847], [3.053, 3.539, 18.871], [1.192, 7.975, 22.087], [9.152, 7.508, 16.373], [5.325, 9.732, 22.37], [6.098, 6.529, 16.918], [4.925, 7.78, 17.978], [6.441, 7.982, 22.077], [6.83, 8.69, 14.531], [8.921, 2.262, 13.1], [3.991, 4.62, 20.004], [6.05, 9.96, 18.164], [4.09, 9.403, 14.768], [8.0, 5.869, 16.149], [4.236, 3.339, 9.987], [8.989, 6.789, 12.946], [7.481, 8.114, 17.363], [4.682, 2.693, 14.953], [7.292, 10.307, 13.913], [7.066, 2.93, 16.237], [10.144, 8.035, 18.132], [2.341, 9.274, 14.954], [8.541, 9.545, 12.797], [0.162, 2.213, 13.252], [1.733, 9.444, 16.559], [4.986, 1.966, 17.264], [6.277, 0.442, 15.5], [8.379, 1.197, 14.366], [9.67, 5.187, 12.928], [5.194, 8.157, 14.178], [9.241, 3.913, 16.165]]}, "structure_after_r2SCAN": {"cell_angstrom": [10.5, 10.5, 29.0], "elements": "O O O O O Si Si O O O O O O O Si O O Si O O O Si Si Si Si O O Si O O O Si O Si O O O O O O O Si O O O Si O Si O O Si Si O O Si O Si O O Si Si O O O Si O Si O O Si O Si O O O O Hf Hf O Hf Hf O O O O O O O O Hf O O Hf Hf O Hf O Hf Hf O O O Hf O Hf Hf O Hf O Hf O O O O Hf O Hf Hf O Hf O Hf O Hf O O O O O O O O O O O O O O O Hf Hf Hf O O O Ge Ge Pr O O O O O O Ge O O Ge O O O O O O Ge Ge Pr", "tags": "00010000110000011110000101110100111110010010011010111110110100111001111021121221221111122221212221111121122211212212122211121112221211222121211211111111111111111111111", "positions_angstrom": [[8.595, 2.858, 5.094], [7.49, 2.323, 7.404], [4.572, 2.184, 7.688], [5.324, 5.856, 10.736], [8.938, 7.068, 8.345], [7.246, 3.088, 5.995], [4.482, 1.883, 6.099], [7.182, 4.684, 6.277], [8.085, 2.066, 11.654], [3.771, 0.568, 9.64], [0.291, 10.341, 7.758], [3.583, 8.041, 5.642], [9.866, 8.601, 6.052], [5.073, 6.066, 6.206], [10.054, 2.414, 5.696], [10.477, 4.4, 11.398], [5.558, 2.608, 12.482], [4.731, 1.852, 9.301], [3.895, 4.371, 12.38], [5.875, 2.416, 5.415], [7.478, 7.368, 6.244], [3.532, 6.531, 6.246], [8.811, 2.454, 8.326], [5.467, 7.488, 10.876], [6.568, 6.095, 6.78], [9.014, 3.746, 9.239], [3.024, 1.95, 13.034], [4.19, 3.067, 13.39], [2.935, 6.519, 7.767], [2.946, 5.276, 10.125], [10.207, 0.818, 5.358], [3.209, 9.513, 6.23], [3.418, 4.065, 14.67], [0.862, 9.433, 11.017], [2.141, 8.971, 10.175], [1.747, -0.106, 14.045], [8.977, 1.135, 9.222], [2.65, 5.409, 5.432], [6.499, 6.269, 8.402], [6.114, 1.445, 10.095], [4.184, 0.282, 5.854], [2.167, 3.931, 5.973], [0.688, 5.493, 9.112], [8.343, 9.506, 7.871], [10.048, 2.59, 7.306], [7.74, 6.729, 9.415], [10.647, 0.733, 18.1], [9.527, 10.202, 8.768], [8.669, 5.842, 10.388], [0.786, 3.398, 5.27], [4.243, 4.651, 10.844], [1.653, 1.104, 12.977], [10.038, 9.43, 10.079], [4.609, 8.456, 9.895], [9.927, 4.896, 9.928], [2.064, 4.099, 7.608], [3.454, 9.478, 9.399], [2.443, 7.457, 14.294], [1.741, 9.798, 5.634], [6.21, 1.726, 15.733], [8.673, 8.107, 7.076], [3.147, 9.31, 7.832], [0.592, 8.358, 12.2], [10.107, 8.309, 14.751], [9.783, 8.187, 13.156], [3.262, 2.797, 5.568], [2.335, 5.307, 8.678], [7.014, 7.768, 10.425], [6.43, 0.168, 12.516], [6.506, 1.567, 11.685], [1.241, 0.42, 11.561], [0.245, 10.005, 6.168], [4.414, 2.468, 23.754], [0.661, 4.861, 14.114], [8.842, 3.812, 13.648], [1.972, 2.468, 23.814], [9.427, 0.581, 19.687], [3.122, 4.217, 23.388], [9.622, 7.717, 21.8], [9.387, 7.701, 19.736], [0.533, 5.966, 22.29], [9.663, 9.472, 23.75], [5.469, 9.21, 20.067], [3.189, 5.659, 19.671], [5.062, 7.814, 12.404], [7.695, 1.219, 18.89], [3.038, 5.352, 16.887], [9.662, 2.471, 23.752], [7.221, 2.469, 23.807], [3.121, 0.717, 23.387], [6.902, 0.72, 21.989], [5.701, 4.543, 17.418], [8.368, 4.219, 23.381], [1.694, 6.112, 18.323], [1.972, 9.465, 23.813], [0.535, 2.469, 22.284], [9.624, 0.725, 21.796], [1.72, 2.229, 18.586], [3.896, 3.45, 16.612], [8.326, 9.35, 19.52], [8.469, 6.008, 19.455], [2.131, 2.538, 16.68], [3.121, 7.716, 23.39], [2.597, 7.949, 18.912], [2.216, 5.682, 15.024], [5.783, 5.969, 22.28], [6.897, 4.22, 21.99], [8.368, 7.718, 23.382], [5.568, 5.843, 20.172], [6.81, 2.906, 18.26], [4.374, 0.72, 21.802], [0.73, 4.24, 18.344], [7.221, 5.97, 23.805], [4.414, 9.472, 23.759], [4.431, 7.536, 19.67], [4.373, 7.723, 21.803], [1.528, 9.59, 18.334], [8.371, 0.72, 23.379], [1.65, 0.718, 21.998], [0.537, 9.467, 22.283], [10.953, 6.099, 20.128], [9.74, 4.437, 19.7], [2.675, 0.537, 18.888], [5.784, 2.469, 22.281], [8.65, 3.647, 18.251], [10.66, 2.429, 20.138], [5.761, 3.083, 19.996], [1.648, 4.22, 22.002], [1.974, 5.966, 23.82], [4.417, 5.969, 23.756], [10.825, 9.47, 20.139], [7.222, 9.47, 23.808], [5.372, 6.576, 15.114], [0.661, 5.995, 16.4], [9.619, 4.225, 21.797], [4.37, 4.223, 21.8], [9.663, 5.968, 23.761], [3.481, 3.294, 18.8], [1.65, 7.713, 22.001], [9.539, 7.301, 16.307], [5.783, 9.47, 22.284], [6.448, 6.341, 16.749], [5.328, 7.565, 17.875], [6.899, 7.72, 21.991], [7.034, 8.494, 14.328], [9.139, 2.144, 13.027], [4.45, 4.378, 19.914], [6.496, 9.729, 18.064], [4.332, 9.288, 14.727], [8.373, 5.669, 16.068], [4.435, 3.303, 9.963], [9.24, 6.637, 12.983], [7.823, 7.944, 17.141], [5.024, 2.476, 14.884], [7.522, 10.137, 13.807], [7.447, 2.688, 16.157], [10.557, 7.799, 18.05], [2.588, 9.114, 14.854], [8.813, 9.401, 12.762], [0.38, 2.099, 13.273], [2.033, 9.226, 16.476], [5.38, 1.75, 17.201], [6.6, 0.202, 15.451], [8.576, 1.059, 14.249], [9.922, 5.044, 12.91], [5.376, 8.017, 14.097], [9.637, 3.736, 16.069]]}, "notes_on_the_results": {"known_limit": "Where our DFT code holds a lanthanide's 4f shell in the core, it uses pslibrary's PAW files with an added f projector. That projector was set by agreement with VASP, so a repeat in VASP isn't wholly independent. "}, "run_times": ["melt and quench of 2 cells with the learned potential PET-MAD, 64 runs (167 atoms): 2,354 to 7,652 s each on 4 vCPUs (AMD EPYC, Intel Xeon).", "r²SCAN relaxation in our DFT code, 128 runs (167 atoms): 115 to 1,089 s each on 16 vCPUs (AMD EPYC, Intel Xeon).", "HSE06 single point in our DFT code, 4 runs (167 atoms): 449 to 905 s each on 16 vCPUs (AMD EPYC, Intel Xeon)."]}